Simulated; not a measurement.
{"material": "Al on AlSb(110)", "family": "semiconductors under one contact", "design": {"semiconductor": "AlSb", "face": "(110)", "contact": "Al"}, "name": "Al on AlSb(110)", "semiconductor": "AlSb", "semiconductor_face": "(110)", "contact": "Al", "contact_structure": "fcc", "contact_space_group": "Fm-3m", "spin": "none, so any magnetic order is left out", "terminating_element": null, "segregated_element": null, "method": "Periodic cells of alternating semiconductor and contact, each with two interfaces and its own orientation of the contact, which takes the strain. The learned potential PET-MAD chose each cell's endings and arrangement. Our DFT code then relaxed all but the semiconductor's middle in r²SCAN (PAW, 480 eV). A barrier joins r²SCAN's Fermi level to the bulk's HSE06 band edges through the electrostatic potential in that middle, with spin–orbit coupling in the valence edge. It and the interface energy are means of the cell's two interfaces. The interface energy is against the bulk semiconductor and the strained contact, whose strain energy is the learned potential's, at the chemical potentials given, which are in the middle of any range that is left free, and against the pure element for any added atoms. That with no reservoir has each cell at the potentials that favour it least, of those that the two crystals allow. A relaxation has settled once its forces are under 0.12 eV/Å and the next step promises under 0.03 eV, or once they are under 0.35 eV/Å and two steps have gained under 0.03 eV.", "check_against_measurements": {"summary": "The calculated electron barriers were compared with 84 published values, for cleanly laid metals and a few silicides on 16 semiconductors, and their difference between two semiconductors under one contact was 0.42 eV off (root mean square), or 0.38 eV without two partly finished cases. Diamond, SiC, GaN and ZnO were then set aside, as their barriers had been 0.6 to 1.2 eV off in separate checks of changing the contact, and on the other eleven it was 0.30 eV off, against 0.58 eV for predicting none, with barriers that were 0.16 eV too low on average, and nearly 0.4 eV on ZnS, ZnTe and CdTe. The difference between two contacts on one III–V crystal was worse than predicting none, and so was that between two nitrides or other such compounds on Si or Ge. On Ge, counting a later comparison, six of the seven contacts that were calculated under 0.35 eV measure 0.49 to 0.60. The ordered alloys, InAs, GaSb, AlSb, AlP, BP, BAs, BeTe, CdSe, the polar faces of CdS, compound contacts on any of these but Si and Ge, hole barriers, interface energies and the effect of changing the face are unchecked.", "properties": {"electron barrier": {"bar": "missed, with an error in a change of 0.42 eV, against a bar of 0.40 and 1.50 for predicting no change, once two partly finished cases are counted", "least_change_taken_as_resolved": "0.45 eV"}}, "failed": {"a barrier's change between two contacts on one III–V crystal": "an error in a change of 0.22 eV, against a bar of 0.40 and 0.17 for predicting no change", "a barrier's change between two nitrides or other such compounds on Si or Ge": "an error in a change of 0.36 eV, against a bar of 0.40 and 0.26 for predicting no change"}}, "notes": ["every interface is clean and at 0 K; the search lets the outer 3 to 4 Å of each crystal mix, which for a reactive metal can take up most or all of the contact, as that may be only 11 Å thick", "the search is short and can miss the lowest arrangement, and the barriers have no image lowering or band bending", "the k-mesh is shifted to leave out the zone's centre, so states at a band's very edge aren't sampled; a negative barrier means that the Fermi level lies in the band, and its size is rough", "VASP supplied the band edges' small steps from the k-mesh to the true extrema, and the spin–orbit shift"], "electron_barrier_eV": 0.9, "hole_barrier_eV": 0.68, "hse06_band_gap_eV": 1.57, "interface_energy_J_per_m2": 1.01, "interface_energy_with_no_reservoir_J_per_m2": 1.01, "values_are": "means over the cells", "cells_without_a_result": 0, "barrier_standard_error_eV": 0.07, "barrier_standard_error_is": "from the 0.14 eV by which such a contact's cells usually scatter", "chemical_potentials_against_the_elements_eV": {"Al": 0.0, "Sb": -0.54}, "cells": [{"contact_face": "(111)", "contact_strains_percent": [3.2, 1.1], "area_angstrom2": 108.0, "formula": "Al140Sb52", "electron_barrier_eV": 0.93, "hole_barrier_eV": 0.64, "interface_energy_J_per_m2": 0.98, "k_mesh": [4, 2, 1], "largest_force_eV_per_angstrom": 0.057, "relaxation_settled": true, "thickest_mixed_layer_angstrom": 0.0, "contact_atoms": 88, "contact_atoms_over_3.6_angstrom_from_the_semiconductors": 62, "structure_from_the_learned_potential": {"lattice_angstrom": [[-8.74, 0.0, 0.0], [-4.37, -12.361, 0.0], [-5.121, -3.905, 42.369]], "species": ["Al", "Al", "Al", "Al", "Al", "Al", "Al", "Al", "Al", "Al", "Al", "Al", "Al", "Al", "Al", "Al", "Al", "Al", "Al", "Al", "Al", "Al", "Al", "Al", "Al", "Al", "Al", "Al", "Al", "Sb", "Al", "Al", "Al", "Sb", "Sb", "Al", "Sb", "Sb", "Sb", "Al", "Al", "Sb", "Sb", "Al", "Al", "Sb", "Al", "Sb", "Al", "Al", "Al", "Sb", "Sb", "Sb", "Al", "Al", "Sb", "Sb", "Sb", "Al", "Al", "Al", "Al", "Al", "Al", "Sb", "Sb", "Sb", "Sb", "Al", "Al", "Al", "Al", "Sb", "Sb", "Sb", "Sb", "Al", "Al", "Al", "Al", "Sb", "Sb", "Sb", "Sb", "Al", "Al", "Al", "Al", "Sb", "Sb", "Sb", "Sb", "Al", "Al", "Al", "Al", "Sb", "Sb", "Sb", "Sb", "Al", "Al", "Al", "Al", "Sb", "Sb", "Sb", "Sb", "Sb", "Sb", "Sb", "Al", "Al", "Al", "Sb", "Al", "Al", "Al", "Sb", "Al", "Al", "Sb", "Sb", "Sb", "Sb", "Sb", "Al", "Sb", "Sb", "Al", "Al", "Al", "Al", "Al", "Al", "Al", "Al", "Al", "Al", "Al", "Al", "Al", "Al", "Al", "Al", "Al", "Al", "Al", "Al", "Al", "Al", "Al", "Al", "Al", "Al", "Al", "Al", "Al", "Al", "Al", "Al", "Al", "Al", "Al", "Al", "Al", "Al", "Al", "Al", "Al", "Al", "Al", "Al", "Al", "Al", "Al", "Al", "Al", "Al", "Al", "Al", "Al", "Al", "Al", "Al", "Al", "Al", "Al", "Al", "Al", "Al"], "cartesian_positions_angstrom": [[-4.427, -7.771, -18.96], [-11.672, -10.314, -18.944], [-5.918, -10.32, -18.948], [-2.979, -5.355, -18.913], [-5.868, -0.386, -18.916], [-5.878, -5.349, -18.911], [-2.98, -0.391, -18.904], [-8.795, -0.43, -18.906], [-10.223, -7.837, -18.901], [-7.367, -7.833, -18.902], [-8.797, -5.4, -18.865], [-1.512, -2.868, -18.804], [-7.351, -2.869, -18.803], [-4.43, -2.857, -18.777], [-8.793, -10.26, -18.766], [-5.816, -8.654, -16.796], [-3.032, -8.652, -16.788], [-4.421, -11.075, -16.77], [-10.279, -6.285, -16.626], [-2.965, -3.833, -16.602], [-7.318, -1.087, -16.609], [-1.513, -1.087, -16.604], [-7.328, -6.283, -16.614], [-5.931, -3.834, -16.592], [-8.829, -3.832, -16.591], [-4.432, -1.044, -16.566], [-10.297, -11.009, -16.5], [-7.282, -11.018, -16.493], [-4.43, -6.194, -16.478], [-8.765, -7.494, -14.355], [-10.787, -9.317, -14.35], [-6.751, -9.328, -14.342], [-2.167, -3.21, -14.196], [-8.726, -1.576, -14.163], [-4.4, -7.79, -14.156], [-6.514, -3.178, -14.145], [-4.334, -1.614, -13.952], [-10.913, -10.766, -12.073], [-6.57, -10.764, -12.061], [-4.373, -12.286, -12.032], [-8.747, -6.213, -12.0], [-2.183, -4.7, -11.983], [-6.562, -4.705, -11.966], [-4.374, -6.224, -11.964], [-8.739, -12.295, -11.932], [-8.743, -1.519, -9.871], [-2.186, -3.078, -9.84], [-8.74, -7.756, -9.831], [-6.563, -3.079, -9.83], [-10.931, -9.277, -9.83], [-6.546, -9.27, -9.826], [-4.373, -1.541, -9.807], [-4.365, -7.739, -9.786], [-2.175, -4.625, -7.658], [-8.744, -0.005, -7.647], [-8.743, -6.183, -7.649], [-6.554, -10.823, -7.654], [-10.928, -10.824, -7.654], [-6.565, -4.628, -7.653], [-4.372, 0.005, -7.626], [-4.37, -6.156, -7.625], [-6.555, -3.09, -5.463], [-2.185, -3.09, -5.463], [-6.555, -9.27, -5.463], [-10.925, -9.27, -5.463], [-8.74, -7.725, -5.463], [-4.37, -7.725, -5.463], [-4.37, -1.545, -5.463], [-8.74, -1.545, -5.463], [-4.37, 0.0, -3.278], [0.0, 0.0, -3.278], [-4.37, -6.18, -3.278], [-8.74, -6.18, -3.278], [-6.555, -4.635, -3.278], [-2.185, -4.635, -3.278], [-6.555, -10.816, -3.278], [-10.925, -10.816, -3.278], [-6.555, -9.27, -1.092], [-10.925, -9.27, -1.092], [-2.185, -3.09, -1.092], [-6.555, -3.09, -1.092], [-4.37, -1.545, -1.092], [-8.74, -1.545, -1.092], [-4.37, -7.725, -1.092], [-8.74, -7.725, -1.092], [-4.37, -6.18, 1.092], [-8.74, -6.18, 1.092], [0.0, 0.0, 1.092], [-4.37, 0.0, 1.092], [-6.555, -10.816, 1.092], [-10.925, -10.816, 1.092], [-2.185, -4.635, 1.092], [-6.555, -4.635, 1.092], [-2.185, -3.09, 3.278], [-6.555, -3.09, 3.278], [-10.925, -9.27, 3.278], [-6.555, -9.27, 3.278], [-4.37, -7.725, 3.278], [-8.74, -7.725, 3.278], [-8.74, -1.545, 3.278], [-4.37, -1.545, 3.278], [0.0, 0.0, 5.463], [-4.37, 0.0, 5.463], [-8.74, -6.18, 5.463], [-4.37, -6.18, 5.463], [-2.185, -4.635, 5.463], [-6.555, -4.635, 5.463], [-10.925, -10.816, 5.463], [-6.555, -10.816, 5.463], [-8.751, -1.561, 7.64], [-4.366, -7.737, 7.642], [-4.376, -1.563, 7.643], [-6.566, -3.097, 7.633], [-10.93, -9.268, 7.636], [-6.565, -9.253, 7.638], [-8.755, -7.729, 7.648], [-2.194, -3.129, 7.688], [-8.759, -12.275, 9.734], [-4.379, -12.278, 9.735], [-6.563, -4.713, 9.781], [-4.38, -6.216, 9.823], [-8.758, -6.21, 9.834], [-6.569, -10.79, 9.831], [-10.94, -10.746, 9.87], [-2.201, -4.682, 9.925], [-8.728, -1.551, 11.809], [-4.377, -1.517, 11.84], [-6.547, -3.118, 11.898], [-4.589, -7.75, 12.048], [-8.6, -7.753, 12.057], [-2.192, -3.096, 12.117], [-10.968, -9.276, 12.154], [-6.596, -9.609, 12.255], [-5.106, -6.027, 14.291], [-8.134, -6.032, 14.302], [-10.999, -10.937, 14.303], [-8.098, -0.944, 14.363], [-5.201, -0.962, 14.372], [-5.208, -10.868, 14.377], [-8.069, -10.859, 14.391], [-3.679, -3.645, 14.417], [-2.28, -0.991, 14.431], [-9.565, -3.636, 14.43], [-6.629, -3.653, 14.441], [-2.249, -6.036, 14.561], [-3.616, -8.492, 14.559], [-9.626, -8.487, 14.566], [-6.63, -6.828, 16.535], [-3.734, -1.863, 16.61], [-0.798, -1.857, 16.616], [-5.208, -9.258, 16.643], [-6.641, -1.847, 16.635], [-8.054, -9.258, 16.657], [-9.543, -11.736, 16.678], [-12.462, -11.729, 16.676], [-6.635, -11.708, 16.673], [-3.759, -6.797, 16.714], [-5.178, -4.342, 16.705], [-9.501, -6.795, 16.73], [-8.084, -4.339, 16.715], [-2.259, -4.329, 16.722], [-11.0, -9.322, 16.785], [-11.008, -7.618, 18.989], [-5.194, -7.624, 18.947], [-3.75, -10.081, 18.959], [-8.064, -7.622, 18.959], [-6.626, -10.093, 18.943], [-0.803, -0.214, 18.915], [-9.518, -10.086, 18.958], [-3.719, -0.222, 18.923], [-2.26, -2.668, 18.928], [-6.638, -0.199, 18.94], [-5.183, -2.677, 18.914], [-3.723, -5.161, 18.976], [-8.086, -2.672, 18.926], [-6.631, -5.179, 18.932], [-9.54, -5.15, 18.987], [-3.726, -8.421, 21.246], [-6.634, -8.425, 21.259], [-5.182, -10.902, 21.201], [-9.541, -8.425, 21.23], [-8.066, -10.923, 21.186], [-2.243, -1.026, 21.204], [-11.019, -10.911, 21.185], [-5.174, -1.023, 21.184], [-3.715, -3.495, 21.188], [-8.108, -1.024, 21.203], [-6.636, -3.506, 21.178], [-5.182, -5.979, 21.238], [-9.543, -3.472, 21.223], [-8.093, -5.973, 21.246], [-2.258, -5.97, 21.253]]}, "structure_relaxed_in_r2scan": {"lattice_angstrom": [[-8.74, 0.0, 0.0], [-4.37, -12.361, 0.0], [-5.098, -3.81, 42.356]], "species": ["Al", "Al", "Al", "Al", "Al", "Al", "Al", "Al", "Al", "Al", "Al", "Al", "Al", "Al", "Al", "Al", "Al", "Al", "Al", "Al", "Al", "Al", "Al", "Al", "Al", "Al", "Al", "Al", "Al", "Sb", "Al", "Al", "Al", "Sb", "Sb", "Al", "Sb", "Sb", "Sb", "Al", "Al", "Sb", "Sb", "Al", "Al", "Sb", "Al", "Sb", "Al", "Al", "Al", "Sb", "Sb", "Sb", "Al", "Al", "Sb", "Sb", "Sb", "Al", "Al", "Al", "Al", "Al", "Al", "Sb", "Sb", "Sb", "Sb", "Al", "Al", "Al", "Al", "Sb", "Sb", "Sb", "Sb", "Al", "Al", "Al", "Al", "Sb", "Sb", "Sb", "Sb", "Al", "Al", "Al", "Al", "Sb", "Sb", "Sb", "Sb", "Al", "Al", "Al", "Al", "Sb", "Sb", "Sb", "Sb", "Al", "Al", "Al", "Al", "Sb", "Sb", "Sb", "Sb", "Sb", "Sb", "Sb", "Al", "Al", "Al", "Sb", "Al", "Al", "Al", "Sb", "Al", "Al", "Sb", "Sb", "Sb", "Sb", "Sb", "Al", "Sb", "Sb", "Al", "Al", "Al", "Al", "Al", "Al", "Al", "Al", "Al", "Al", "Al", "Al", "Al", "Al", "Al", "Al", "Al", "Al", "Al", "Al", "Al", "Al", "Al", "Al", "Al", "Al", "Al", "Al", "Al", "Al", "Al", "Al", "Al", "Al", "Al", "Al", "Al", "Al", "Al", "Al", "Al", "Al", "Al", "Al", "Al", "Al", "Al", "Al", "Al", "Al", "Al", "Al", "Al", "Al", "Al", "Al", "Al", "Al", "Al", "Al", "Al", "Al"], "cartesian_positions_angstrom": [[-4.443, -7.815, -18.994], [-11.69, -10.352, -18.941], [-5.923, -10.359, -18.934], [-2.998, -5.377, -18.923], [-5.873, -0.42, -18.922], [-5.884, -5.392, -18.934], [-3.003, -0.421, -18.894], [-8.817, -0.445, -18.904], [-10.24, -7.861, -18.925], [-7.381, -7.864, -18.908], [-8.801, -5.443, -18.876], [-1.526, -2.911, -18.856], [-7.347, -2.913, -18.863], [-4.446, -2.912, -18.824], [-8.814, -10.297, -18.808], [-5.825, -8.662, -16.819], [-3.048, -8.662, -16.818], [-4.434, -11.123, -16.732], [-10.286, -6.271, -16.639], [-2.959, -3.793, -16.623], [-7.35, -1.161, -16.646], [-1.513, -1.18, -16.635], [-7.34, -6.294, -16.622], [-5.914, -3.807, -16.62], [-8.815, -3.823, -16.661], [-4.43, -1.109, -16.594], [-10.31, -11.031, -16.503], [-7.284, -11.039, -16.514], [-4.431, -6.199, -16.487], [-8.753, -7.491, -14.326], [-10.783, -9.313, -14.366], [-6.726, -9.31, -14.349], [-2.174, -3.147, -14.205], [-8.714, -1.548, -14.135], [-4.39, -7.762, -14.131], [-6.498, -3.138, -14.163], [-4.337, -1.563, -13.933], [-10.914, -10.73, -12.061], [-6.558, -10.738, -12.058], [-4.362, -12.266, -12.01], [-8.738, -6.186, -11.997], [-2.171, -4.66, -11.998], [-6.555, -4.673, -11.982], [-4.358, -6.186, -11.954], [-8.737, -12.254, -11.909], [-8.738, -1.51, -9.856], [-2.18, -3.07, -9.847], [-8.736, -7.735, -9.824], [-6.557, -3.072, -9.84], [-10.928, -9.256, -9.826], [-6.542, -9.253, -9.829], [-4.369, -1.53, -9.803], [-4.364, -7.718, -9.78], [-2.177, -4.618, -7.655], [-8.74, 0.001, -7.646], [-8.74, -6.175, -7.649], [-6.552, -10.814, -7.651], [-10.926, -10.817, -7.649], [-6.561, -4.62, -7.651], [-4.368, 0.007, -7.629], [-4.368, -6.153, -7.626], [-6.555, -3.09, -5.463], [-2.185, -3.09, -5.463], [-6.555, -9.27, -5.463], [-10.925, -9.27, -5.463], [-8.74, -7.725, -5.463], [-4.37, -7.725, -5.463], [-4.37, -1.545, -5.463], [-8.74, -1.545, -5.463], [-4.37, 0.0, -3.278], [0.0, 0.0, -3.278], [-4.37, -6.18, -3.278], [-8.74, -6.18, -3.278], [-6.555, -4.635, -3.278], [-2.185, -4.635, -3.278], [-6.555, -10.816, -3.278], [-10.925, -10.816, -3.278], [-6.555, -9.27, -1.092], [-10.925, -9.27, -1.092], [-2.185, -3.09, -1.092], [-6.555, -3.09, -1.092], [-4.37, -1.545, -1.092], [-8.74, -1.545, -1.092], [-4.37, -7.725, -1.092], [-8.74, -7.725, -1.092], [-4.37, -6.18, 1.092], [-8.74, -6.18, 1.092], [0.0, 0.0, 1.092], [-4.37, 0.0, 1.092], [-6.555, -10.816, 1.092], [-10.925, -10.816, 1.092], [-2.185, -4.635, 1.092], [-6.555, -4.635, 1.092], [-2.185, -3.09, 3.278], [-6.555, -3.09, 3.278], [-10.925, -9.27, 3.278], [-6.555, -9.27, 3.278], [-4.37, -7.725, 3.278], [-8.74, -7.725, 3.278], [-8.74, -1.545, 3.278], [-4.37, -1.545, 3.278], [0.0, 0.0, 5.463], [-4.37, 0.0, 5.463], [-8.74, -6.18, 5.463], [-4.37, -6.18, 5.463], [-2.185, -4.635, 5.463], [-6.555, -4.635, 5.463], [-10.925, -10.816, 5.463], [-6.555, -10.816, 5.463], [-8.756, -1.56, 7.636], [-4.377, -7.746, 7.628], [-4.382, -1.561, 7.633], [-6.57, -3.099, 7.644], [-10.938, -9.273, 7.636], [-6.569, -9.27, 7.659], [-8.762, -7.742, 7.631], [-2.199, -3.122, 7.689], [-8.773, -12.288, 9.74], [-4.386, -12.29, 9.747], [-6.582, -4.739, 9.764], [-4.385, -6.228, 9.811], [-8.784, -6.22, 9.813], [-6.581, -10.8, 9.852], [-10.951, -10.747, 9.856], [-2.218, -4.676, 9.91], [-8.746, -1.591, 11.82], [-4.446, -1.574, 11.822], [-6.588, -3.186, 11.896], [-4.604, -7.753, 12.044], [-8.626, -7.756, 12.04], [-2.229, -3.114, 12.116], [-10.982, -9.296, 12.16], [-6.617, -9.602, 12.269], [-5.112, -6.031, 14.318], [-8.111, -6.028, 14.332], [-10.991, -10.963, 14.316], [-8.088, -0.974, 14.388], [-5.143, -0.968, 14.393], [-5.191, -10.885, 14.4], [-8.073, -10.855, 14.413], [-3.673, -3.61, 14.463], [-2.253, -0.995, 14.524], [-9.547, -3.606, 14.465], [-6.618, -3.649, 14.459], [-2.244, -5.991, 14.53], [-3.607, -8.497, 14.568], [-9.623, -8.492, 14.562], [-6.617, -6.848, 16.572], [-3.735, -1.868, 16.663], [-0.764, -1.881, 16.658], [-5.192, -9.265, 16.667], [-6.617, -1.832, 16.642], [-8.051, -9.259, 16.664], [-9.548, -11.728, 16.726], [-12.437, -11.739, 16.703], [-6.642, -11.694, 16.691], [-3.74, -6.792, 16.711], [-5.18, -4.349, 16.73], [-9.489, -6.794, 16.707], [-8.053, -4.352, 16.715], [-2.248, -4.35, 16.736], [-10.989, -9.314, 16.794], [-11.006, -7.595, 18.977], [-5.187, -7.6, 18.93], [-3.747, -10.073, 18.954], [-8.052, -7.599, 18.937], [-6.622, -10.079, 18.937], [-0.8, -0.203, 18.936], [-9.525, -10.076, 18.961], [-3.714, -0.199, 18.932], [-2.252, -2.659, 18.938], [-6.633, -0.197, 18.951], [-5.188, -2.668, 18.92], [-3.72, -5.132, 18.981], [-8.065, -2.663, 18.943], [-6.625, -5.145, 18.938], [-9.536, -5.132, 18.983], [-3.719, -8.399, 21.22], [-6.625, -8.382, 21.227], [-5.172, -10.862, 21.192], [-9.527, -8.387, 21.199], [-8.047, -10.887, 21.171], [-2.244, -1.009, 21.209], [-11.007, -10.874, 21.161], [-5.157, -1.0, 21.178], [-3.699, -3.47, 21.181], [-8.099, -1.005, 21.206], [-6.625, -3.476, 21.173], [-5.166, -5.94, 21.222], [-9.532, -3.454, 21.21], [-8.094, -5.934, 21.224], [-2.24, -5.934, 21.244]]}}, {"contact_face": "(100)", "contact_strains_percent": [3.8, -2.1], "area_angstrom2": 81.0, "formula": "Al106Sb36", "electron_barrier_eV": 0.8, "hole_barrier_eV": 0.77, "interface_energy_J_per_m2": 1.04, "k_mesh": [4, 2, 1], "largest_force_eV_per_angstrom": 0.072, "relaxation_settled": true, "thickest_mixed_layer_angstrom": 0.0, "contact_atoms": 70, "contact_atoms_over_3.6_angstrom_from_the_semiconductors": 50, "structure_from_the_learned_potential": {"lattice_angstrom": [[0.0, 6.18, 0.0], [-13.11, 0.0, 0.0], [4.825, -1.845, 40.614]], "species": ["Al", "Al", "Al", "Al", "Al", "Al", "Al", "Al", "Al", "Al", "Al", "Al", "Al", "Al", "Al", "Al", "Al", "Al", "Al", "Al", "Al", "Al", "Al", "Sb", "Sb", "Sb", "Sb", "Sb", "Sb", "Al", "Al", "Al", "Al", "Al", "Sb", "Al", "Sb", "Sb", "Al", "Al", "Al", "Sb", "Sb", "Sb", "Al", "Al", "Al", "Sb", "Sb", "Sb", "Al", "Al", "Al", "Sb", "Sb", "Sb", "Al", "Al", "Al", "Sb", "Sb", "Sb", "Al", "Al", "Al", "Sb", "Sb", "Sb", "Al", "Al", "Al", "Sb", "Sb", "Sb", "Sb", "Sb", "Al", "Al", "Al", "Sb", "Al", "Al", "Al", "Sb", "Sb", "Sb", "Sb", "Sb", "Sb", "Al", "Al", "Al", "Al", "Al", "Al", "Al", "Al", "Al", "Al", "Al", "Al", "Al", "Al", "Al", "Al", "Al", "Al", "Al", "Al", "Al", "Al", "Al", "Al", "Al", "Al", "Al", "Al", "Al", "Al", "Al", "Al", "Al", "Al", "Al", "Al", "Al", "Al", "Al", "Al", "Al", "Al", "Al", "Al", "Al", "Al", "Al", "Al", "Al", "Al", "Al", "Al", "Al"], "cartesian_positions_angstrom": [[-3.912, 5.56, -16.369], [-13.114, 4.325, -16.384], [-10.449, 5.541, -16.352], [-5.254, 1.921, -16.335], [-9.184, 3.12, -16.33], [-7.83, 0.615, -16.331], [-11.786, 1.882, -16.317], [-6.546, 4.339, -16.31], [-2.579, 3.151, -16.303], [-1.32, 0.643, -16.292], [-12.383, 6.093, -14.511], [-9.749, 1.226, -14.486], [-3.357, 1.312, -14.47], [-5.866, 0.011, -14.444], [-7.171, 2.526, -14.364], [-8.58, 4.893, -14.344], [-0.677, 2.506, -14.303], [-4.465, 3.876, -14.26], [-1.873, 5.008, -14.251], [-11.207, 3.613, -14.225], [-4.236, 5.91, -12.253], [-0.093, 6.061, -12.046], [-8.734, 6.176, -12.04], [-10.999, 1.607, -12.0], [-2.153, 1.594, -11.97], [-6.479, 1.477, -11.943], [-4.372, 4.655, -9.861], [-8.729, 4.633, -9.845], [-13.095, 4.591, -9.822], [-6.538, 3.11, -9.811], [-10.89, 3.103, -9.777], [-2.211, 3.125, -9.776], [-8.727, 6.172, -7.641], [0.002, 6.176, -7.644], [-6.551, 1.546, -7.651], [-4.373, 6.185, -7.646], [-2.183, 1.532, -7.645], [-10.915, 1.521, -7.642], [-10.925, 3.09, -5.463], [-6.555, 3.09, -5.463], [-2.185, 3.09, -5.463], [-13.11, 4.635, -5.463], [-8.74, 4.635, -5.463], [-4.37, 4.635, -5.463], [-8.74, 0.0, -3.278], [-4.37, 0.0, -3.278], [-13.11, 0.0, -3.278], [-10.925, 1.545, -3.278], [-6.555, 1.545, -3.278], [-2.185, 1.545, -3.278], [-6.555, 3.09, -1.092], [-2.185, 3.09, -1.092], [-10.925, 3.09, -1.092], [-8.74, 4.635, -1.092], [-4.37, 4.635, -1.092], [0.0, 4.635, -1.092], [-4.37, 0.0, 1.092], [-13.11, 0.0, 1.092], [-8.74, 0.0, 1.092], [-6.555, 1.545, 1.092], [-2.185, 1.545, 1.092], [-10.925, 1.545, 1.092], [-2.185, 3.09, 3.278], [-10.925, 3.09, 3.278], [-6.555, 3.09, 3.278], [-4.37, 4.635, 3.278], [0.0, 4.635, 3.278], [-8.74, 4.635, 3.278], [-13.11, 0.0, 5.463], [-8.74, 0.0, 5.463], [-4.37, 0.0, 5.463], [-2.185, 1.545, 5.463], [-10.925, 1.545, 5.463], [-6.555, 1.545, 5.463], [-8.738, 4.61, 7.643], [-0.005, 4.622, 7.645], [-2.196, 3.096, 7.643], [-6.55, 3.08, 7.642], [-10.931, 3.086, 7.643], [-4.374, 4.636, 7.652], [-0.038, 0.036, 9.774], [-8.718, 6.191, 9.776], [-4.365, 0.02, 9.81], [-10.922, 1.499, 9.822], [-6.557, 1.54, 9.847], [-2.2, 1.564, 9.856], [-4.318, 4.566, 11.94], [-13.099, 4.682, 11.969], [-8.834, 4.694, 12.002], [-6.568, 3.085, 12.039], [-11.039, 2.971, 12.046], [-2.077, 2.834, 12.24], [-9.012, 0.528, 14.228], [-12.776, 1.919, 14.248], [-2.261, 0.796, 14.253], [-11.595, 5.593, 14.3], [-6.386, 1.806, 14.341], [-4.972, 5.62, 14.366], [-3.67, 3.102, 14.452], [-7.554, 4.319, 14.48], [-1.167, 4.399, 14.474], [-10.183, 3.01, 14.506], [-12.232, 3.738, 16.291], [-0.383, 0.066, 16.303], [-4.346, 1.251, 16.313], [-9.586, 4.978, 16.317], [-5.633, 3.71, 16.33], [-6.982, 0.033, 16.33], [-3.054, 5.019, 16.34], [-8.25, 2.453, 16.352], [-10.916, 1.24, 16.38], [-1.711, 2.475, 16.374], [-1.054, 4.371, 18.306], [-12.854, 1.886, 18.331], [-11.561, 5.573, 18.322], [-3.682, 3.124, 18.308], [-2.373, 0.654, 18.337], [-7.625, 4.336, 18.3], [-6.296, 1.876, 18.348], [-5.009, 5.584, 18.322], [-10.247, 3.114, 18.316], [-8.923, 0.624, 18.327], [-1.71, 2.509, 20.315], [-0.407, 0.031, 20.313], [-12.206, 3.741, 20.301], [-4.336, 1.258, 20.302], [-3.028, 4.971, 20.301], [-8.279, 2.49, 20.294], [-6.963, 0.018, 20.314], [-5.654, 3.734, 20.315], [-10.895, 1.261, 20.317], [-9.586, 4.964, 20.309], [-2.382, 0.647, 22.297], [-1.057, 4.365, 22.308], [-12.863, 1.888, 22.286], [-4.998, 5.578, 22.314], [-3.673, 3.115, 22.266], [-8.937, 0.626, 22.294], [-7.622, 4.347, 22.291], [-6.299, 1.864, 22.288], [-11.539, 5.605, 22.313], [-10.232, 3.122, 22.285]]}, "structure_relaxed_in_r2scan": {"lattice_angstrom": [[0.0, 6.18, 0.0], [-13.11, 0.0, 0.0], [4.813, -1.853, 40.758]], "species": ["Al", "Al", "Al", "Al", "Al", "Al", "Al", "Al", "Al", "Al", "Al", "Al", "Al", "Al", "Al", "Al", "Al", "Al", "Al", "Al", "Al", "Al", "Al", "Sb", "Sb", "Sb", "Sb", "Sb", "Sb", "Al", "Al", "Al", "Al", "Al", "Sb", "Al", "Sb", "Sb", "Al", "Al", "Al", "Sb", "Sb", "Sb", "Al", "Al", "Al", "Sb", "Sb", "Sb", "Al", "Al", "Al", "Sb", "Sb", "Sb", "Al", "Al", "Al", "Sb", "Sb", "Sb", "Al", "Al", "Al", "Sb", "Sb", "Sb", "Al", "Al", "Al", "Sb", "Sb", "Sb", "Sb", "Sb", "Al", "Al", "Al", "Sb", "Al", "Al", "Al", "Sb", "Sb", "Sb", "Sb", "Sb", "Sb", "Al", "Al", "Al", "Al", "Al", "Al", "Al", "Al", "Al", "Al", "Al", "Al", "Al", "Al", "Al", "Al", "Al", "Al", "Al", "Al", "Al", "Al", "Al", "Al", "Al", "Al", "Al", "Al", "Al", "Al", "Al", "Al", "Al", "Al", "Al", "Al", "Al", "Al", "Al", "Al", "Al", "Al", "Al", "Al", "Al", "Al", "Al", "Al", "Al", "Al", "Al", "Al", "Al"], "cartesian_positions_angstrom": [[-3.913, 5.543, -16.409], [-13.099, 4.341, -16.399], [-10.456, 5.541, -16.366], [-5.258, 1.91, -16.359], [-9.173, 3.113, -16.339], [-7.828, 0.618, -16.333], [-11.766, 1.894, -16.308], [-6.561, 4.336, -16.335], [-2.574, 3.125, -16.319], [-1.325, 0.63, -16.296], [-12.399, 6.087, -14.493], [-9.764, 1.217, -14.45], [-3.338, 1.284, -14.455], [-5.858, 0.009, -14.437], [-7.157, 2.541, -14.334], [-8.598, 4.894, -14.33], [-0.686, 2.501, -14.275], [-4.525, 3.823, -14.291], [-1.912, 4.974, -14.242], [-11.178, 3.623, -14.186], [-4.179, 5.843, -12.324], [-0.075, 6.082, -12.045], [-8.775, 6.171, -12.029], [-11.008, 1.625, -11.942], [-2.165, 1.581, -11.93], [-6.503, 1.428, -11.924], [-4.368, 4.666, -9.883], [-8.725, 4.643, -9.831], [-13.097, 4.617, -9.819], [-6.532, 3.112, -9.823], [-10.89, 3.128, -9.745], [-2.204, 3.137, -9.758], [-8.721, 6.184, -7.646], [0.001, 6.183, -7.65], [-6.547, 1.557, -7.645], [-4.374, 6.184, -7.664], [-2.186, 1.535, -7.63], [-10.917, 1.526, -7.622], [-10.925, 3.09, -5.463], [-6.555, 3.09, -5.463], [-2.185, 3.09, -5.463], [-13.11, 4.635, -5.463], [-8.74, 4.635, -5.463], [-4.37, 4.635, -5.463], [-8.74, 0.0, -3.278], [-4.37, 0.0, -3.278], [-13.11, 0.0, -3.278], [-10.925, 1.545, -3.278], [-6.555, 1.545, -3.278], [-2.185, 1.545, -3.278], [-6.555, 3.09, -1.092], [-2.185, 3.09, -1.092], [-10.925, 3.09, -1.092], [-8.74, 4.635, -1.092], [-4.37, 4.635, -1.092], [0.0, 4.635, -1.092], [-4.37, 0.0, 1.092], [-13.11, 0.0, 1.092], [-8.74, 0.0, 1.092], [-6.555, 1.545, 1.092], [-2.185, 1.545, 1.092], [-10.925, 1.545, 1.092], [-2.185, 3.09, 3.278], [-10.925, 3.09, 3.278], [-6.555, 3.09, 3.278], [-4.37, 4.635, 3.278], [0.0, 4.635, 3.278], [-8.74, 4.635, 3.278], [-13.11, 0.0, 5.463], [-8.74, 0.0, 5.463], [-4.37, 0.0, 5.463], [-2.185, 1.545, 5.463], [-10.925, 1.545, 5.463], [-6.555, 1.545, 5.463], [-8.735, 4.619, 7.622], [0.001, 4.628, 7.626], [-2.189, 3.103, 7.649], [-6.54, 3.096, 7.64], [-10.925, 3.096, 7.646], [-4.365, 4.645, 7.634], [-0.021, 0.062, 9.742], [-8.706, 6.226, 9.74], [-4.342, 0.031, 9.796], [-10.91, 1.534, 9.815], [-6.537, 1.554, 9.818], [-2.184, 1.588, 9.854], [-4.302, 4.538, 11.891], [-13.089, 4.684, 11.905], [-8.805, 4.722, 11.934], [-6.57, 3.097, 12.005], [-10.998, 3.018, 12.029], [-1.992, 2.764, 12.289], [-8.982, 0.54, 14.207], [-12.834, 1.894, 14.208], [-2.327, 0.742, 14.228], [-11.615, 5.576, 14.259], [-6.365, 1.829, 14.308], [-4.964, 5.622, 14.311], [-3.681, 3.095, 14.393], [-7.567, 4.305, 14.432], [-1.162, 4.375, 14.417], [-10.211, 3.008, 14.481], [-12.26, 3.724, 16.258], [-0.395, 0.041, 16.276], [-4.35, 1.246, 16.307], [-9.58, 4.976, 16.304], [-5.629, 3.718, 16.308], [-6.97, 0.023, 16.3], [-3.065, 5.0, 16.312], [-8.244, 2.443, 16.326], [-10.925, 1.242, 16.35], [-1.732, 2.447, 16.356], [-1.059, 4.364, 18.334], [-12.852, 1.882, 18.346], [-11.572, 5.572, 18.324], [-3.681, 3.11, 18.347], [-2.368, 0.649, 18.344], [-7.631, 4.336, 18.325], [-6.303, 1.86, 18.366], [-4.995, 5.576, 18.349], [-10.244, 3.096, 18.357], [-8.937, 0.627, 18.354], [-1.712, 2.502, 20.344], [-0.426, 0.021, 20.336], [-12.209, 3.738, 20.334], [-4.344, 1.248, 20.35], [-3.048, 4.963, 20.354], [-8.281, 2.484, 20.359], [-6.96, 0.014, 20.36], [-5.657, 3.717, 20.352], [-10.903, 1.247, 20.355], [-9.577, 4.962, 20.37], [-2.376, 0.64, 22.354], [-1.057, 4.346, 22.36], [-12.867, 1.873, 22.338], [-5.006, 5.58, 22.387], [-3.692, 3.112, 22.338], [-8.952, 0.612, 22.374], [-7.628, 4.337, 22.37], [-6.305, 1.859, 22.368], [-11.553, 5.597, 22.359], [-10.24, 3.108, 22.36]]}}, {"contact_face": "(110)", "contact_strains_percent": [3.2, 3.2], "area_angstrom2": 108.0, "formula": "Al135Sb56", "electron_barrier_eV": 0.99, "hole_barrier_eV": 0.58, "interface_energy_J_per_m2": 1.05, "k_mesh": [4, 2, 1], "largest_force_eV_per_angstrom": 0.032, "relaxation_settled": true, "thickest_mixed_layer_angstrom": 0.0, "contact_atoms": 79, "contact_atoms_over_3.6_angstrom_from_the_semiconductors": 61, "structure_from_the_learned_potential": {"lattice_angstrom": [[8.74, 0.0, 0.0], [0.0, 12.361, 0.0], [-3.677, 3.099, 43.776]], "species": ["Al", "Al", "Al", "Al", "Al", "Al", "Al", "Al", "Al", "Al", "Al", "Al", "Al", "Al", "Al", "Al", "Al", "Al", "Al", "Al", "Al", "Al", "Al", "Al", "Al", "Al", "Al", "Al", "Al", "Sb", "Sb", "Sb", "Sb", "Al", "Sb", "Al", "Al", "Sb", "Sb", "Sb", "Al", "Al", "Sb", "Sb", "Al", "Al", "Al", "Sb", "Sb", "Al", "Sb", "Sb", "Al", "Al", "Sb", "Al", "Al", "Sb", "Al", "Al", "Al", "Al", "Sb", "Sb", "Sb", "Sb", "Al", "Al", "Al", "Al", "Sb", "Sb", "Sb", "Sb", "Al", "Al", "Al", "Al", "Sb", "Sb", "Sb", "Sb", "Al", "Al", "Al", "Al", "Sb", "Sb", "Sb", "Sb", "Al", "Al", "Al", "Al", "Sb", "Sb", "Sb", "Sb", "Al", "Al", "Al", "Al", "Sb", "Sb", "Sb", "Sb", "Sb", "Al", "Sb", "Al", "Al", "Al", "Sb", "Sb", "Al", "Sb", "Sb", "Al", "Al", "Al", "Sb", "Sb", "Al", "Al", "Sb", "Sb", "Al", "Al", "Sb", "Sb", "Al", "Sb", "Sb", "Sb", "Sb", "Al", "Al", "Al", "Al", "Al", "Al", "Al", "Al", "Al", "Al", "Al", "Al", "Al", "Al", "Al", "Al", "Al", "Al", "Al", "Al", "Al", "Al", "Al", "Al", "Al", "Al", "Al", "Al", "Al", "Al", "Al", "Al", "Al", "Al", "Al", "Al", "Al", "Al", "Al", "Al", "Al", "Al", "Al", "Al", "Al", "Al", "Al", "Al", "Al", "Al", "Al", "Al", "Al", "Al", "Al", "Al"], "cartesian_positions_angstrom": [[8.039, 4.956, -19.268], [5.104, 4.956, -19.216], [2.205, 9.129, -19.206], [5.117, 9.1, -19.179], [8.036, 9.108, -19.17], [2.205, 0.864, -19.127], [8.034, 0.859, -19.058], [5.12, 0.865, -19.067], [2.196, 4.938, -18.983], [0.734, 7.022, -17.77], [3.667, 7.017, -17.768], [6.573, 7.068, -17.778], [3.681, 2.89, -17.691], [0.722, 2.892, -17.697], [6.57, 11.214, -17.692], [6.574, 2.936, -17.704], [3.638, 11.174, -17.648], [0.767, 11.174, -17.653], [2.203, 8.95, -16.55], [7.974, 5.054, -16.575], [5.178, 5.059, -16.552], [5.133, 9.098, -16.482], [8.008, 9.104, -16.476], [2.2, 0.967, -16.359], [7.996, 0.792, -16.195], [5.148, 0.794, -16.195], [2.19, 2.732, -14.35], [6.56, 2.604, -14.337], [6.558, 9.481, -14.179], [8.729, 4.302, -14.156], [4.396, 4.303, -14.147], [8.673, 11.203, -14.167], [4.45, 11.206, -14.165], [2.192, 9.686, -14.114], [2.188, 7.759, -12.182], [0.013, 6.148, -12.158], [4.363, 6.152, -12.154], [6.56, 7.704, -12.156], [2.191, 1.544, -11.926], [6.563, 1.554, -11.862], [8.729, 0.06, -11.808], [4.391, 0.063, -11.807], [0.018, 4.722, -9.869], [4.36, 4.721, -9.868], [6.557, 9.196, -9.872], [2.187, 9.178, -9.865], [2.187, 3.158, -9.811], [0.011, 10.726, -9.782], [4.367, 10.726, -9.782], [6.558, 3.2, -9.794], [6.558, 1.563, -7.665], [2.188, 1.554, -7.662], [4.373, 12.356, -7.644], [8.738, 12.356, -7.644], [6.557, 7.715, -7.648], [8.742, 6.19, -7.636], [4.369, 6.19, -7.636], [2.187, 7.714, -7.638], [2.185, 3.09, -5.463], [2.185, 9.27, -5.463], [6.555, 3.09, -5.463], [6.555, 9.27, -5.463], [0.0, 10.816, -5.463], [0.0, 4.635, -5.463], [4.37, 10.816, -5.463], [4.37, 4.635, -5.463], [4.37, 6.18, -3.278], [4.37, 0.0, -3.278], [0.0, 6.18, -3.278], [0.0, 0.0, -3.278], [2.185, 1.545, -3.278], [2.185, 7.725, -3.278], [6.555, 1.545, -3.278], [6.555, 7.725, -3.278], [6.555, 9.27, -1.092], [6.555, 3.09, -1.092], [2.185, 9.27, -1.092], [2.185, 3.09, -1.092], [4.37, 4.635, -1.092], [4.37, 10.816, -1.092], [0.0, 4.635, -1.092], [0.0, 10.816, -1.092], [0.0, 0.0, 1.092], [0.0, 6.18, 1.092], [4.37, 0.0, 1.092], [4.37, 6.18, 1.092], [6.555, 7.725, 1.092], [6.555, 1.545, 1.092], [2.185, 7.725, 1.092], [2.185, 1.545, 1.092], [2.185, 3.09, 3.278], [2.185, 9.27, 3.278], [6.555, 3.09, 3.278], [6.555, 9.27, 3.278], [0.0, 10.816, 3.278], [0.0, 4.635, 3.278], [4.37, 10.816, 3.278], [4.37, 4.635, 3.278], [4.37, 6.18, 5.463], [4.37, 0.0, 5.463], [0.0, 6.18, 5.463], [0.0, 0.0, 5.463], [2.185, 1.545, 5.463], [2.185, 7.725, 5.463], [6.555, 1.545, 5.463], [6.555, 7.725, 5.463], [4.366, 10.802, 7.637], [6.547, 9.278, 7.636], [8.736, 10.803, 7.647], [2.18, 9.278, 7.636], [2.179, 3.085, 7.644], [6.554, 3.085, 7.644], [4.368, 4.644, 7.664], [8.739, 4.652, 7.665], [8.731, 6.289, 9.793], [2.188, 1.453, 9.782], [6.543, 1.452, 9.78], [4.363, 6.244, 9.816], [4.364, 12.264, 9.866], [8.735, 12.283, 9.87], [6.535, 7.81, 9.87], [2.194, 7.808, 9.869], [2.156, 3.151, 11.806], [6.558, 3.148, 11.805], [8.728, 4.642, 11.861], [4.359, 4.63, 11.932], [6.537, 9.239, 12.157], [2.186, 9.238, 12.154], [8.733, 10.792, 12.155], [4.362, 10.846, 12.184], [4.352, 0.417, 14.109], [6.566, 7.39, 14.153], [6.617, 1.927, 14.161], [2.096, 1.935, 14.164], [2.154, 7.384, 14.143], [8.73, 0.208, 14.177], [8.726, 5.689, 14.335], [4.36, 5.823, 14.354], [7.299, 3.872, 16.188], [1.406, 3.887, 16.194], [4.358, 4.055, 16.361], [7.284, 12.193, 16.472], [1.42, 12.184, 16.477], [7.324, 8.138, 16.573], [1.378, 8.147, 16.547], [4.35, 12.039, 16.546], [2.919, 1.905, 17.648], [5.792, 1.903, 17.658], [8.728, 6.024, 17.704], [8.729, 1.944, 17.689], [2.879, 5.984, 17.689], [5.842, 5.979, 17.698], [8.724, 10.156, 17.774], [5.822, 10.112, 17.766], [2.89, 10.103, 17.762], [4.366, 8.029, 18.981], [7.272, 3.953, 19.056], [1.447, 3.959, 19.063], [4.362, 3.96, 19.126], [1.448, 12.195, 19.174], [7.269, 12.201, 19.166], [4.36, 12.222, 19.202], [7.264, 8.05, 19.266], [1.456, 8.046, 19.212], [2.907, 5.984, 20.478], [2.898, 1.919, 20.458], [2.911, 10.133, 20.497], [8.727, 5.983, 20.503], [8.736, 1.915, 20.482], [8.725, 10.136, 20.52], [5.819, 5.982, 20.489], [5.819, 1.916, 20.47], [5.816, 10.136, 20.504], [1.447, 3.952, 21.885], [1.448, 12.204, 21.886], [1.446, 8.058, 21.886], [7.276, 3.942, 21.862], [7.272, 12.22, 21.871], [7.266, 8.055, 21.997], [4.358, 3.943, 21.912], [4.361, 12.219, 21.899], [4.367, 8.055, 21.776], [8.735, 1.921, 23.314], [8.719, 10.138, 23.273], [8.723, 5.986, 23.297], [5.812, 1.919, 23.304], [5.815, 10.138, 23.267], [5.812, 5.986, 23.287], [2.897, 1.918, 23.29], [2.906, 10.139, 23.253], [2.903, 5.987, 23.271]]}, "structure_relaxed_in_r2scan": {"lattice_angstrom": [[8.74, 0.0, 0.0], [0.0, 12.361, 0.0], [-3.667, 3.098, 43.734]], "species": ["Al", "Al", "Al", "Al", "Al", "Al", "Al", "Al", "Al", "Al", "Al", "Al", "Al", "Al", "Al", "Al", "Al", "Al", "Al", "Al", "Al", "Al", "Al", "Al", "Al", "Al", "Al", "Al", "Al", "Sb", "Sb", "Sb", "Sb", "Al", "Sb", "Al", "Al", "Sb", "Sb", "Sb", "Al", "Al", "Sb", "Sb", "Al", "Al", "Al", "Sb", "Sb", "Al", "Sb", "Sb", "Al", "Al", "Sb", "Al", "Al", "Sb", "Al", "Al", "Al", "Al", "Sb", "Sb", "Sb", "Sb", "Al", "Al", "Al", "Al", "Sb", "Sb", "Sb", "Sb", "Al", "Al", "Al", "Al", "Sb", "Sb", "Sb", "Sb", "Al", "Al", "Al", "Al", "Sb", "Sb", "Sb", "Sb", "Al", "Al", "Al", "Al", "Sb", "Sb", "Sb", "Sb", "Al", "Al", "Al", "Al", "Sb", "Sb", "Sb", "Sb", "Sb", "Al", "Sb", "Al", "Al", "Al", "Sb", "Sb", "Al", "Sb", "Sb", "Al", "Al", "Al", "Sb", "Sb", "Al", "Al", "Sb", "Sb", "Al", "Al", "Sb", "Sb", "Al", "Sb", "Sb", "Sb", "Sb", "Al", "Al", "Al", "Al", "Al", "Al", "Al", "Al", "Al", "Al", "Al", "Al", "Al", "Al", "Al", "Al", "Al", "Al", "Al", "Al", "Al", "Al", "Al", "Al", "Al", "Al", "Al", "Al", "Al", "Al", "Al", "Al", "Al", "Al", "Al", "Al", "Al", "Al", "Al", "Al", "Al", "Al", "Al", "Al", "Al", "Al", "Al", "Al", "Al", "Al", "Al", "Al", "Al", "Al", "Al", "Al"], "cartesian_positions_angstrom": [[8.058, 4.959, -19.225], [5.059, 4.955, -19.206], [2.188, 9.114, -19.193], [5.129, 9.081, -19.175], [8.017, 9.087, -19.163], [2.187, 0.857, -19.131], [8.024, 0.863, -19.077], [5.134, 0.872, -19.085], [2.196, 4.935, -19.025], [0.732, 7.011, -17.763], [3.667, 7.008, -17.769], [6.574, 7.072, -17.812], [3.673, 2.884, -17.727], [0.721, 2.897, -17.697], [6.57, 11.188, -17.709], [6.555, 2.919, -17.678], [3.61, 11.137, -17.696], [0.769, 11.145, -17.686], [2.204, 8.939, -16.539], [7.964, 5.062, -16.554], [5.209, 5.073, -16.546], [5.11, 9.059, -16.486], [8.027, 9.046, -16.472], [2.208, 0.946, -16.394], [8.0, 0.767, -16.177], [5.099, 0.742, -16.221], [2.198, 2.736, -14.391], [6.586, 2.629, -14.378], [6.568, 9.499, -14.182], [8.739, 4.319, -14.14], [4.409, 4.306, -14.147], [8.67, 11.217, -14.139], [4.45, 11.208, -14.16], [2.186, 9.686, -14.113], [2.19, 7.768, -12.166], [0.012, 6.167, -12.141], [4.368, 6.163, -12.146], [6.558, 7.721, -12.154], [2.196, 1.565, -11.946], [6.562, 1.567, -11.892], [8.734, 0.076, -11.793], [4.392, 0.068, -11.804], [0.016, 4.721, -9.862], [4.363, 4.723, -9.863], [6.559, 9.207, -9.877], [2.19, 9.188, -9.862], [2.191, 3.164, -9.826], [0.012, 10.735, -9.773], [4.367, 10.736, -9.776], [6.559, 3.199, -9.816], [6.557, 1.569, -7.67], [2.187, 1.56, -7.666], [4.375, 12.362, -7.645], [8.74, 12.362, -7.643], [6.558, 7.722, -7.649], [8.744, 6.192, -7.638], [4.372, 6.194, -7.638], [2.188, 7.717, -7.634], [2.185, 3.09, -5.463], [2.185, 9.27, -5.463], [6.555, 3.09, -5.463], [6.555, 9.27, -5.463], [0.0, 10.816, -5.463], [0.0, 4.635, -5.463], [4.37, 10.816, -5.463], [4.37, 4.635, -5.463], [4.37, 6.18, -3.278], [4.37, 0.0, -3.278], [0.0, 6.18, -3.278], [0.0, 0.0, -3.278], [2.185, 1.545, -3.278], [2.185, 7.725, -3.278], [6.555, 1.545, -3.278], [6.555, 7.725, -3.278], [6.555, 9.27, -1.092], [6.555, 3.09, -1.092], [2.185, 9.27, -1.092], [2.185, 3.09, -1.092], [4.37, 4.635, -1.092], [4.37, 10.816, -1.092], [0.0, 4.635, -1.092], [0.0, 10.816, -1.092], [0.0, 0.0, 1.092], [0.0, 6.18, 1.092], [4.37, 0.0, 1.092], [4.37, 6.18, 1.092], [6.555, 7.725, 1.092], [6.555, 1.545, 1.092], [2.185, 7.725, 1.092], [2.185, 1.545, 1.092], [2.185, 3.09, 3.278], [2.185, 9.27, 3.278], [6.555, 3.09, 3.278], [6.555, 9.27, 3.278], [0.0, 10.816, 3.278], [0.0, 4.635, 3.278], [4.37, 10.816, 3.278], [4.37, 4.635, 3.278], [4.37, 6.18, 5.463], [4.37, 0.0, 5.463], [0.0, 6.18, 5.463], [0.0, 0.0, 5.463], [2.185, 1.545, 5.463], [2.185, 7.725, 5.463], [6.555, 1.545, 5.463], [6.555, 7.725, 5.463], [4.365, 10.807, 7.634], [6.55, 9.282, 7.639], [8.735, 10.812, 7.649], [2.181, 9.283, 7.638], [2.179, 3.091, 7.645], [6.554, 3.091, 7.644], [4.366, 4.649, 7.667], [8.737, 4.659, 7.67], [8.734, 6.289, 9.816], [2.185, 1.465, 9.776], [6.54, 1.464, 9.772], [4.361, 6.253, 9.826], [4.362, 12.277, 9.863], [8.733, 12.297, 9.878], [6.536, 7.81, 9.864], [2.19, 7.813, 9.864], [2.159, 3.158, 11.805], [6.557, 3.166, 11.792], [8.729, 4.656, 11.892], [4.356, 4.655, 11.947], [6.54, 9.257, 12.142], [2.183, 9.252, 12.148], [8.734, 10.811, 12.155], [4.361, 10.858, 12.168], [4.368, 0.416, 14.115], [6.553, 7.41, 14.144], [6.623, 1.947, 14.139], [2.101, 1.936, 14.161], [2.141, 7.393, 14.149], [8.722, 0.228, 14.184], [8.702, 5.717, 14.378], [4.354, 5.827, 14.393], [7.298, 3.858, 16.177], [1.459, 3.827, 16.224], [4.349, 4.038, 16.398], [7.268, 12.136, 16.476], [1.444, 12.151, 16.49], [7.331, 8.15, 16.559], [1.348, 8.164, 16.549], [4.351, 12.03, 16.542], [2.948, 1.87, 17.703], [5.788, 1.878, 17.69], [8.744, 6.01, 17.683], [8.724, 1.92, 17.714], [2.885, 5.977, 17.732], [5.839, 5.988, 17.703], [8.723, 10.162, 17.817], [5.824, 10.103, 17.768], [2.89, 10.1, 17.773], [4.361, 8.028, 19.032], [7.274, 3.957, 19.083], [1.424, 3.966, 19.092], [4.37, 3.951, 19.137], [1.429, 12.176, 19.18], [7.281, 12.181, 19.168], [4.37, 12.209, 19.197], [7.24, 8.054, 19.231], [1.498, 8.048, 19.211], [2.906, 5.99, 20.489], [2.899, 1.895, 20.456], [2.91, 10.131, 20.486], [8.72, 5.995, 20.479], [8.727, 1.904, 20.461], [8.722, 10.134, 20.524], [5.824, 6.005, 20.475], [5.824, 1.893, 20.466], [5.83, 10.128, 20.494], [1.445, 3.963, 21.871], [1.445, 12.192, 21.87], [1.444, 8.064, 21.87], [7.273, 3.94, 21.858], [7.27, 12.212, 21.859], [7.274, 8.053, 21.937], [4.355, 3.94, 21.883], [4.359, 12.212, 21.881], [4.354, 8.052, 21.805], [8.731, 1.897, 23.285], [8.719, 10.134, 23.254], [8.724, 5.992, 23.253], [5.806, 1.896, 23.275], [5.798, 10.13, 23.248], [5.804, 6.007, 23.267], [2.903, 1.906, 23.28], [2.907, 10.136, 23.217], [2.91, 5.997, 23.262]]}}, {"contact_face": "(111)", "contact_strains_percent": [6.7, 0.0], "area_angstrom2": 81.0, "formula": "Al98Sb36", "electron_barrier_eV": 0.86, "hole_barrier_eV": 0.71, "interface_energy_J_per_m2": 0.97, "k_mesh": [4, 4, 1], "largest_force_eV_per_angstrom": 0.048, "relaxation_settled": true, "thickest_mixed_layer_angstrom": 0.0, "contact_atoms": 62, "contact_atoms_over_3.6_angstrom_from_the_semiconductors": 41, "structure_from_the_learned_potential": {"lattice_angstrom": [[4.37, 6.18, 0.0], [-8.74, 6.18, 0.0], [-0.918, -0.543, 39.686]], "species": ["Al", "Al", "Al", "Al", "Al", "Al", "Al", "Al", "Al", "Al", "Al", "Al", "Al", "Al", "Al", "Al", "Al", "Al", "Al", "Al", "Al", "Sb", "Al", "Al", "Sb", "Sb", "Sb", "Sb", "Al", "Sb", "Al", "Al", "Sb", "Al", "Al", "Al", "Sb", "Sb", "Al", "Al", "Al", "Sb", "Sb", "Sb", "Al", "Al", "Al", "Sb", "Sb", "Sb", "Al", "Al", "Al", "Sb", "Sb", "Sb", "Al", "Al", "Al", "Sb", "Sb", "Sb", "Al", "Al", "Al", "Sb", "Sb", "Sb", "Al", "Al", "Al", "Sb", "Sb", "Sb", "Sb", "Sb", "Al", "Al", "Al", "Sb", "Al", "Al", "Al", "Sb", "Sb", "Sb", "Sb", "Sb", "Al", "Sb", "Al", "Al", "Al", "Al", "Al", "Al", "Al", "Al", "Al", "Al", "Al", "Al", "Al", "Al", "Al", "Al", "Al", "Al", "Al", "Al", "Al", "Al", "Al", "Al", "Al", "Al", "Al", "Al", "Al", "Al", "Al", "Al", "Al", "Al", "Al", "Al", "Al", "Al", "Al", "Al", "Al", "Al", "Al", "Al"], "cartesian_positions_angstrom": [[-4.484, 9.823, -16.569], [-3.748, 4.227, -16.551], [-1.274, 5.971, -16.544], [-1.724, 8.763, -16.538], [1.404, 4.726, -16.514], [-6.888, 8.129, -16.473], [1.177, 7.561, -16.45], [-6.478, 5.404, -16.443], [3.902, 6.495, -16.423], [-4.161, 7.051, -16.439], [-0.897, 3.062, -16.408], [-2.974, 5.704, -14.382], [-0.611, 7.6, -14.352], [-3.838, 11.182, -14.289], [-0.317, 4.72, -14.284], [-6.127, 9.512, -14.29], [-3.277, 8.56, -14.282], [2.239, 6.034, -14.282], [-2.624, 2.981, -14.249], [-5.328, 4.208, -14.218], [-4.569, 5.976, -12.161], [-6.494, 7.877, -12.127], [-8.646, 6.268, -12.074], [0.022, 6.071, -12.04], [-2.176, 1.566, -11.947], [-2.302, 7.567, -11.884], [-4.341, 10.888, -9.873], [-4.414, 4.584, -9.863], [-6.485, 9.289, -9.859], [0.033, 4.599, -9.808], [-2.228, 9.259, -9.785], [-2.187, 3.123, -9.751], [-6.531, 7.745, -7.67], [-4.389, 6.153, -7.659], [-8.712, 6.192, -7.639], [-0.007, 6.177, -7.636], [-2.205, 7.695, -7.634], [2.189, 7.702, -7.632], [-2.185, 9.27, -5.463], [-6.555, 9.27, -5.463], [-2.185, 3.09, -5.463], [-4.37, 4.635, -5.463], [-4.37, 10.816, -5.463], [0.0, 4.635, -5.463], [-4.37, 6.18, -3.278], [-4.37, 12.361, -3.278], [0.0, 6.18, -3.278], [-2.185, 7.725, -3.278], [-6.555, 7.725, -3.278], [2.185, 7.725, -3.278], [-2.185, 9.27, -1.092], [-6.555, 9.27, -1.092], [-2.185, 3.09, -1.092], [-4.37, 4.635, -1.092], [-4.37, 10.816, -1.092], [0.0, 4.635, -1.092], [-4.37, 6.18, 1.092], [-8.74, 6.18, 1.092], [0.0, 6.18, 1.092], [-2.185, 7.725, 1.092], [-6.555, 7.725, 1.092], [2.185, 7.725, 1.092], [-2.185, 9.27, 3.278], [-6.555, 9.27, 3.278], [-2.185, 3.09, 3.278], [-4.37, 4.635, 3.278], [-4.37, 10.816, 3.278], [0.0, 4.635, 3.278], [-4.37, 6.18, 5.463], [-8.74, 6.18, 5.463], [0.0, 6.18, 5.463], [-2.185, 7.725, 5.463], [-6.555, 7.725, 5.463], [2.185, 7.725, 5.463], [-0.014, 4.594, 7.628], [-4.378, 10.788, 7.634], [-2.167, 9.29, 7.627], [-6.564, 9.246, 7.652], [-2.206, 3.064, 7.658], [-4.354, 4.653, 7.67], [4.354, 6.184, 9.769], [-0.031, 6.164, 9.765], [-4.346, 6.241, 9.824], [-2.156, 7.769, 9.837], [2.148, 7.682, 9.862], [-6.57, 7.712, 9.864], [-0.073, 4.522, 11.91], [-4.423, 10.782, 11.948], [-2.076, 9.32, 12.034], [-4.207, 4.788, 12.072], [-6.595, 9.163, 12.125], [-2.263, 2.876, 12.174], [-3.344, 6.516, 14.198], [-8.602, 6.099, 14.218], [1.822, 7.35, 14.221], [-6.22, 7.694, 14.25], [-0.149, 2.635, 14.266], [-0.589, 5.667, 14.28], [-1.104, 8.311, 14.283], [-3.768, 9.217, 14.33], [-5.914, 4.964, 14.353], [2.82, 5.859, 16.351], [0.509, 4.226, 16.376], [-4.621, 3.667, 16.413], [-5.552, 9.286, 16.424], [-2.3, 5.285, 16.431], [-5.008, 6.455, 16.456], [-1.92, 2.56, 16.451], [-3.22, 10.924, 16.486], [0.148, 7.052, 16.497], [0.912, 1.397, 16.521], [-2.642, 8.098, 16.55], [-6.775, 6.256, 18.698], [1.542, 2.91, 18.726], [-1.166, 4.028, 18.683], [-3.997, 5.158, 18.717], [-4.835, 10.779, 18.713], [1.176, 5.708, 18.694], [-1.605, 6.793, 18.721], [-4.424, 7.989, 18.698], [-0.866, 1.204, 18.656], [0.787, 8.537, 18.732], [-1.96, 9.646, 18.691], [-6.13, 7.787, 20.93], [2.254, 4.443, 20.986], [-0.495, 5.529, 20.946], [-3.35, 6.685, 20.954], [-8.484, 6.102, 20.929], [1.863, 7.23, 20.955], [-0.916, 8.327, 20.936], [-3.688, 9.509, 20.922], [-0.141, 2.7, 20.947], [-2.868, 3.849, 20.968], [-5.686, 4.991, 20.95]]}, "structure_relaxed_in_r2scan": {"lattice_angstrom": [[4.37, 6.18, 0.0], [-8.74, 6.18, 0.0], [-0.85, -0.459, 39.669]], "species": ["Al", "Al", "Al", "Al", "Al", "Al", "Al", "Al", "Al", "Al", "Al", "Al", "Al", "Al", "Al", "Al", "Al", "Al", "Al", "Al", "Al", "Sb", "Al", "Al", "Sb", "Sb", "Sb", "Sb", "Al", "Sb", "Al", "Al", "Sb", "Al", "Al", "Al", "Sb", "Sb", "Al", "Al", "Al", "Sb", "Sb", "Sb", "Al", "Al", "Al", "Sb", "Sb", "Sb", "Al", "Al", "Al", "Sb", "Sb", "Sb", "Al", "Al", "Al", "Sb", "Sb", "Sb", "Al", "Al", "Al", "Sb", "Sb", "Sb", "Al", "Al", "Al", "Sb", "Sb", "Sb", "Sb", "Sb", "Al", "Al", "Al", "Sb", "Al", "Al", "Al", "Sb", "Sb", "Sb", "Sb", "Sb", "Al", "Sb", "Al", "Al", "Al", "Al", "Al", "Al", "Al", "Al", "Al", "Al", "Al", "Al", "Al", "Al", "Al", "Al", "Al", "Al", "Al", "Al", "Al", "Al", "Al", "Al", "Al", "Al", "Al", "Al", "Al", "Al", "Al", "Al", "Al", "Al", "Al", "Al", "Al", "Al", "Al", "Al", "Al", "Al", "Al", "Al"], "cartesian_positions_angstrom": [[-4.524, 9.806, -16.547], [-3.78, 4.229, -16.525], [-1.247, 5.948, -16.559], [-1.755, 8.732, -16.554], [1.397, 4.708, -16.511], [-6.898, 8.116, -16.468], [1.157, 7.538, -16.465], [-6.519, 5.374, -16.468], [3.864, 6.454, -16.431], [-4.225, 7.048, -16.431], [-0.883, 3.038, -16.42], [-2.962, 5.707, -14.406], [-0.618, 7.587, -14.396], [-3.853, 11.17, -14.272], [-0.312, 4.708, -14.292], [-6.177, 9.51, -14.277], [-3.273, 8.549, -14.305], [2.211, 6.039, -14.27], [-2.648, 2.985, -14.268], [-5.337, 4.205, -14.232], [-4.544, 5.971, -12.196], [-6.468, 7.877, -12.102], [-8.642, 6.282, -12.075], [0.041, 6.098, -12.064], [-2.167, 1.606, -11.944], [-2.286, 7.598, -11.882], [-4.332, 10.899, -9.869], [-4.392, 4.621, -9.861], [-6.475, 9.298, -9.845], [0.048, 4.627, -9.818], [-2.206, 9.283, -9.772], [-2.17, 3.149, -9.741], [-6.532, 7.747, -7.657], [-4.38, 6.164, -7.662], [-8.712, 6.195, -7.646], [0.007, 6.185, -7.645], [-2.194, 7.706, -7.626], [2.196, 7.719, -7.624], [-2.185, 9.27, -5.463], [-6.555, 9.27, -5.463], [-2.185, 3.09, -5.463], [-4.37, 4.635, -5.463], [-4.37, 10.816, -5.463], [0.0, 4.635, -5.463], [-4.37, 6.18, -3.278], [-4.37, 12.361, -3.278], [0.0, 6.18, -3.278], [-2.185, 7.725, -3.278], [-6.555, 7.725, -3.278], [2.185, 7.725, -3.278], [-2.185, 9.27, -1.092], [-6.555, 9.27, -1.092], [-2.185, 3.09, -1.092], [-4.37, 4.635, -1.092], [-4.37, 10.816, -1.092], [0.0, 4.635, -1.092], [-4.37, 6.18, 1.092], [-8.74, 6.18, 1.092], [0.0, 6.18, 1.092], [-2.185, 7.725, 1.092], [-6.555, 7.725, 1.092], [2.185, 7.725, 1.092], [-2.185, 9.27, 3.278], [-6.555, 9.27, 3.278], [-2.185, 3.09, 3.278], [-4.37, 4.635, 3.278], [-4.37, 10.816, 3.278], [0.0, 4.635, 3.278], [-4.37, 6.18, 5.463], [-8.74, 6.18, 5.463], [0.0, 6.18, 5.463], [-2.185, 7.725, 5.463], [-6.555, 7.725, 5.463], [2.185, 7.725, 5.463], [-0.018, 4.605, 7.613], [-4.385, 10.793, 7.623], [-2.178, 9.285, 7.64], [-6.571, 9.248, 7.664], [-2.209, 3.076, 7.66], [-4.37, 4.657, 7.661], [4.335, 6.186, 9.764], [-0.043, 6.18, 9.75], [-4.374, 6.235, 9.829], [-2.184, 7.767, 9.84], [2.14, 7.699, 9.844], [-6.596, 7.719, 9.868], [-0.105, 4.548, 11.892], [-4.457, 10.772, 11.941], [-2.113, 9.31, 12.053], [-4.234, 4.765, 12.069], [-6.646, 9.161, 12.148], [-2.27, 2.857, 12.183], [-3.35, 6.485, 14.226], [-8.587, 6.049, 14.222], [1.879, 7.331, 14.217], [-6.205, 7.66, 14.271], [-0.097, 2.597, 14.282], [-0.645, 5.641, 14.276], [-1.081, 8.291, 14.3], [-3.758, 9.194, 14.381], [-5.921, 4.957, 14.368], [2.835, 5.866, 16.371], [0.489, 4.228, 16.376], [-4.607, 3.645, 16.429], [-5.59, 9.302, 16.436], [-2.296, 5.256, 16.484], [-5.022, 6.412, 16.484], [-1.915, 2.546, 16.468], [-3.21, 10.89, 16.517], [0.156, 7.02, 16.479], [0.905, 1.355, 16.535], [-2.627, 8.072, 16.568], [-6.786, 6.266, 18.73], [1.524, 2.893, 18.715], [-1.135, 4.033, 18.693], [-3.996, 5.169, 18.718], [-4.831, 10.804, 18.695], [1.197, 5.727, 18.679], [-1.578, 6.807, 18.729], [-4.443, 8.0, 18.696], [-0.85, 1.221, 18.667], [0.809, 8.536, 18.716], [-1.949, 9.647, 18.697], [-6.13, 7.829, 20.929], [2.258, 4.459, 20.977], [-0.447, 5.55, 20.935], [-3.326, 6.711, 20.952], [-8.51, 6.122, 20.945], [1.91, 7.276, 20.946], [-0.866, 8.367, 20.924], [-3.679, 9.531, 20.906], [-0.107, 2.736, 20.964], [-2.845, 3.876, 20.942], [-5.65, 5.01, 20.946]]}}], "run_times": ["structure search with the learned potential PET-MAD, 8 runs (134 to 192 atoms): 405 to 1,114 s each on 16 vCPUs (AMD EPYC, Intel Xeon).", "r²SCAN relaxation in our DFT code, 4 runs (134 to 192 atoms): 85 to 243 s each on 16 vCPUs (AMD EPYC, Intel Xeon).", "r²SCAN single point in our DFT code (192 atoms): 543 s on 16 vCPUs (AMD EPYC).", "r²SCAN single point in our DFT code, 3 runs (134 to 191 atoms): 96 to 163 s each on 16 vCPUs (AMD EPYC)."]}